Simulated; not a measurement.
{"formula": "AgCuAl2O4", "space_group": "P-6m2", "property": "point defect", "of": {"defect": "Cu vacancy"}, "method": {"name": "HSE06 supercell at one k-point, with the atoms held where r²SCAN left them after a search in PBEsol, and corrected for its size", "program": "VASP 6.6.1, with our DFT code for the band gap and the permittivities, and pydefect 0.10.1 for the correction", "known_error": "This sort of defect wasn't checked systematically, but donors' levels deeper than 0.1 eV were 0.3 eV from measured ones on average, and anion vacancies' 0.5 eV."}, "notes": ["Charges from +1 to −1 were calculated, in a supercell of 96 atoms whose images lie 9.9 Å apart. There, at one mean-value k-point, away from Γ, VASP relaxed seven defect structures with PBEsol, and then, with r²SCAN, the best at each charge that the defect held. A relaxation stops, often at its first step in the second functional, once it is predicted to gain under 4 meV more in the first or 8 meV in the second, and that gain is counted. One that runs out of steps may have up to 50 meV left. The size correction (after Kumagai and Oba) uses a static permittivity of 7.4 to 10.7 by axis.", "The remaining notes are on the crystal's structure and ground state.", "r²SCAN binds monovalent Cu in oxides too weakly against divalent Cu and the metal, by about 0.1 eV for each Cu atom in our test against measurement. So it makes Cu₂O unstable against CuO and Cu, though the real one is stable.", "r²SCAN puts Cu's and Ag's filled d levels too high, so such a compound's gap is typically 0.8 to 1.5 eV too narrow, and can close."], "caution": "Some of these results are doubtful; see the notes after them.", "structure": {"cell": {"a": 2.864, "c": 11.775}, "sites": [["Ag", "1a", 0, 0, 0], ["Cu", "1d", "1/3", "2/3", 0.5], ["Al", "2i", "2/3", "1/3", 0.2606], ["O", "2g", 0, 0, 0.1794], ["O", "2h", "1/3", "2/3", 0.3421]], "relaxed_in": "r²SCAN", "starting_structure": "a calculated one from the Open Quantum Materials Database"}, "values": {"host_band_gap_eV": 2.34, "stable_charges": [0, -1], "transition_levels": [{"charges": "0/-1", "above_valence_band_eV": null, "below_conduction_band_eV": null}]}, "ground_state": {"method": "r²SCAN", "program": "our DFT code", "energy_above_hull_meV_per_atom": 27, "magnetic_order": "none"}, "notes_on_the_results": {"notes": ["VASP then ran HSE06 on two of the defect's structures and on the perfect cell, with the atoms held. Those are the states that were stable in r²SCAN or might become so, and the hybrid hasn't tested any other charge. The valence-band top is the perfect cell's highest level, moved by r²SCAN's step from its k-point to the true top, and the gap of 2.3 eV is HSE06's by our DFT code.", "A carrier is widely spread in the hybrid. In so small a cell its exchange with itself and the size correction then make its level too deep, so that isn't settled. In our tests such acceptors came out 0.15 to 0.35 eV deeper than measured.", "As the Fermi level rises through the gap, the defect's charge goes from 0 to −1. (0/−1) isn't settled, and came out 0.46 eV above the valence-band top and 1.88 eV below the conduction-band bottom. No positive state was found to be stable in the gap.", "Counting from the valence-band top, the study from r²SCAN's energies, in the same gap, has (0/−1) at 0.09 eV.", "At a charge of −1, its 2 nearest O (at first 1.86 Å away) move about 0.05 Å outwards. At a charge of 0, with one unpaired electron and 81% of the atoms' spin on eight Cu, its 2 nearest O (at first 1.86 Å away) move by under 0.05 Å on average.", "At a charge of 0 a carrier has a wide orbital, which in so small a cell gains up to 0.13 eV too much by exchange with itself, so it may be bound that much less."]}, "run_times": {"this_property": ["Our DFT code, r²SCAN single point (8 atoms, 128 k-points): 7 s on 4 vCPUs (AMD EPYC).", "Our DFT code, HSE06 single point with band energies (8 atoms, 300 k-points, bands at 4 k-points): 55 s on 16 vCPUs (AMD EPYC).", "Our DFT code, r²SCAN single point with band energies (8 atoms, 300 k-points, bands at 4 k-points): 6 s on 4 vCPUs (AMD EPYC).", "Our DFT code, r²SCAN DFPT Γ-point phonons, permittivity and Born charges with their ground state (8 atoms, 300 k-points, further k-points of its own for the field's response): 18 s on 16 vCPUs (AMD EPYC).", "pydefect, finite-size charge corrections, 8 runs: 2 to 3 s each on 4 vCPUs (AMD EPYC), summing to 21 s.", "Its runs, timed or not, include those on the perfect crystal, and the semilocal search for the defect's structures."]}}